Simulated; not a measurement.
{"formula": "Pd3V2S8", "space_group": "P-3m1", "property": "electric field gradients and quadrupole couplings", "method": {"name": "r²SCAN+rVV10", "program": "dft", "known_error": "In our tests on 74 crystals, 83 quadrupole couplings of various elements lay typically 10% from the measured ones, and within 25% four times in five, though small ones can be far off."}, "notes": ["The gradients are for atoms at rest. Vzz is the tensor's principal value of largest size. A coupling is the size of eQVzz/h, for the isotope's tabulated quadrupole moment Q (Stone, IAEA, INDC(NDS)-0833, 2021). A site's number counts its element's sites in the structure's order."], "caution": "The crystal's structure or ground state is in some doubt; see the notes after the results.", "values": {"sites": {"Pd": {"Vzz_1e21_V_per_m2": null}, "V": {"Vzz_1e21_V_per_m2": -3.24, "asymmetry": 0.0, "Vzz_axis": "along c (towards a neighbouring S)", "isotope": "51V", "quadrupole_coupling_size_MHz": 4.07, "highest_NQR_line_MHz": 0.873}, "S1": {"Vzz_1e21_V_per_m2": -4.55, "asymmetry": 0.0, "isotope": "33S", "quadrupole_coupling_size_MHz": 7.63, "highest_NQR_line_MHz": 3.81}, "S2": {"Vzz_1e21_V_per_m2": -10.9, "asymmetry": 0.41, "isotope": "33S", "quadrupole_coupling_size_MHz": 18.2, "highest_NQR_line_MHz": 9.37}}}, "structure": {"cell": {"a": 7.235, "c": 6.352}, "sites": [["Pd", "3e", 0.5, 0, 0], ["V", "2d", "1/3", "2/3", 0.3119], ["S", "2d", "1/3", "2/3", 0.6331], ["S", "6i", 0.1716, 0.8284, 0.1852]], "relaxed_in": "r²SCAN+rVV10", "starting_structure": "a calculated one from the Open Quantum Materials Database"}, "ground_state": {"method": "r²SCAN+rVV10", "program": "dft", "energy_above_hull_meV_per_atom": 53, "magnetic_order": "none"}, "notes_on_the_results": {"notes": ["In 10²¹ V/m², Vzz comes out as −10.8 (asymmetry 0.28) at Pd. That isn't given as a value, since it's what is left of large parts that cancel, on which our codes have disagreed.", "By Löwdin's projections, V's d orbitals hold 3.82 electrons, and dxy + dx²−y² − (dxz + dyz)/2 − dz² is −0.20, with z along the axis of Vzz. These counts move charge from anions to cations, so they compare only between sites with like neighbours, and to about 0.03 electron. A positive imbalance makes Vzz more positive, but uneven p orbitals, which aren't counted, often outweigh it.", "The remaining notes are on the crystal's structure and ground state.", "At its size, the gap in r²SCAN+rVV10 is typically 20 to 40% too narrow, by our tests, and can be under half the real one."]}, "run_times": {"this_property": ["r²SCAN+rVV10 single point with electric field gradients (13 atoms, 150 k-points): 22 s on 4 vCPUs (AMD EPYC).", "r²SCAN+rVV10 single point (13 atoms, 150 k-points): 27 s on 4 vCPUs (AMD EPYC).", "Together these used 3.3 vCPU-minutes."]}}